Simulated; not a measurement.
{"material": "amorphous Zr₅₃Hf₄₀La₇ oxynitride with 50% N", "nominal_atomic_percent": {"Hf": 15.55, "La": 2.72, "N": 30.56, "O": 30.56, "Zr": 20.61}, "how_its_cells_were_made": "The learned potential PET-MAD-S 1.6 cooled 6 melts of about 100 atoms (starting temperature 4500 K) at 98 to 99 K/ps, with its pressure corrected to DFT's, to 45% of their starting temperature, and then to 300 K in a few ps. VASP, in r²SCAN+rVV10 without spin, then relaxed each glass's atoms and volume at 0 K. Springs kept the hot anions from pairing. So fast a quench leaves more disorder than a real glass has, and the composition may really crystallise or unmix.", "cells": 6, "density": {"method": "The volume that VASP's r²SCAN+rVV10 gave after the learned potential's quench.", "known_error": "It was 4% from the measured density (root mean square) in 45 oxide glasses and dense films.", "g_per_cm3": 7.51}, "thermal_conductivity": {"method": "Calculated by the harmonic theory of Allen and Feldman, in r²SCAN+rVV10 without spin, by our plane-wave PAW DFT code. That relaxed each cell's atoms again at its volume, to 0.003 eV/Å, and found its force constants by perturbation theory, at 500 eV and Γ. They were interpolated to 4×4×4 wavevectors, with the long-ranged forces of the Born charges. A mode's diffusivity sums its couplings to the others by the heat flux, and we gave that sum's delta function a Gaussian's standard deviation of 1.1 to 1.2 meV, which is four spacings of the lower half of the modes. The modes have Bose–Einstein statistics, and the structure is frozen at every temperature. Anharmonicity, the long free paths of sound waves, any electrons' heat and a film's interfaces are left out.", "known_error": "It usually reads low, and it failed its check on films. For about 55 bulk oxide glasses at room temperature, it gave a median 0.8 of the measured value, and 0.65 to 1.1 for eight in ten. About a quarter of those were measured as diffusivities, which we multiplied by our own heat capacities. For 19 oxide and nitride films the median was 0.8 too, but that range was 0.5 to 1.6, and it predicted the changes between one laboratory's films no better than assuming none. In–Zn and In–Ga–Zn oxides read 0.45 to 0.75, and no oxide of Hf or Zr could be checked. Other temperatures are nearly unchecked, and the cold values can be much lower still, as Si₃N₄'s was at 100 K.", "numerical_tests": "In tests on three to fourteen oxide cells each, other k-points, a higher cutoff or HSE06 moved the value at 300 K by under 2%. Twice the atoms moved Al₂O₃'s by 2%, and SiO₂'s by −1 ± 8%. VASP's force constants, with our own sum, agreed within 3% in two cells.", "cautions": ["Some of these results are doubtful; see the notes after them."], "at_300_k_w_per_m_k": 0.859, "its_standard_error_over_the_cells": 0.006, "by_cell_at_300_k_w_per_m_k": {"1": 0.862, "2": 0.834, "3": 0.872, "4": 0.865, "5": 0.866, "6": 0.855}, "thermal_diffusivity_at_300_k_mm2_per_s": 0.357, "by_temperature_w_per_m_k": {"100 K": 0.426, "150 K": 0.589, "200 K": 0.71, "250 K": 0.797, "300 K": 0.859, "400 K": 0.935, "500 K": 0.977, "600 K": 1.0}, "notes_on_the_results": {"cautions": ["In cells 1 and 5, the Bragg reflections are near or over our limit for a glass, so there may be some crystalline order."]}}, "minimum_thermal_conductivity": {"method": "Cahill and Pohl's formula, for comparison, with the speeds of sound from Voigt's averages of VASP's r²SCAN+rVV10 elastic constants. For those a learned potential proposed how the ions follow a strain.", "known_error": "For about 75 oxides and nitrides, the value at 300 K was a median 1.0 times the measured one, and 0.7 to 1.6 for eight in ten. Such cells' Young's moduli average about a fifth under the measured ones, so the speeds are probably a tenth low.", "longitudinal_and_transverse_speeds_km_per_s": [5.3, 2.73], "at_300_k_w_per_m_k": 0.95, "at_high_temperature_w_per_m_k": 1.1}, "thermodynamics": {"method": "Our harmonic sums over the same r²SCAN+rVV10 modes of our DFT code, at constant volume.", "known_error": "They weren't checked against measurements. They leave out anharmonicity, expansion, the glass transition and the configurational entropy.", "heat_capacity_j_per_g_k": {"100 K": 0.135, "150 K": 0.201, "200 K": 0.253, "250 K": 0.292, "300 K": 0.32, "400 K": 0.356, "500 K": 0.376, "600 K": 0.388}, "vibrational_entropy_at_300_k_j_per_k_and_mole_of_atoms": 20.4, "zero_point_energy_mev_per_atom": 66.6}, "vibrations": {"method": "Our sums over the same harmonic r²SCAN+rVV10 modes and Allen–Feldman diffusivities of our DFT code, with the cells pooled. A participation ratio is 1 where all atoms share a mode's energy equally.", "known_error": "They weren't checked against measurements. In four cells of various glasses, VASP's wavenumbers agreed within about 5 cm⁻¹ (root mean square). So small a cell describes the lowest band poorly, and overstates a localised mode's participation ratio.", "columns": ["per cent of the modes", "their mean diffusivity in mm²/s", "per cent of the conductivity at 300 K", "their mean participation ratio at Γ", "per cent of the infrared intensity at Γ, by the Born charges of every cell"], "by_wavenumber_per_cm": {"0 to 50": [1.7, 0.909, 5.5, 0.17, 0.1], "50 to 100": [8.0, 0.497, 14.4, 0.23, 1.2], "100 to 150": [10.5, 0.412, 15.4, 0.27, 2.2], "150 to 200": [9.3, 0.376, 12.0, 0.32, 3.7], "200 to 250": [8.4, 0.323, 9.0, 0.34, 6.4], "250 to 300": [7.6, 0.289, 6.9, 0.34, 10.5], "300 to 350": [6.4, 0.289, 5.5, 0.32, 14.2], "350 to 400": [6.5, 0.327, 6.0, 0.32, 16.7], "400 to 450": [7.2, 0.336, 6.3, 0.31, 12.6], "450 to 500": [7.3, 0.325, 5.8, 0.32, 10.6], "500 to 550": [7.0, 0.305, 4.8, 0.31, 8.4], "550 to 600": [5.6, 0.275, 3.1, 0.28, 5.1], "600 to 650": [3.5, 0.253, 1.6, 0.26, 2.6], "650 to 700": [3.9, 0.276, 1.8, 0.26, 1.8], "700 to 750": [3.3, 0.238, 1.2, 0.21, 1.7], "750 to 800": [2.4, 0.148, 0.5, 0.11, 1.2], "800 to 850": [1.3, 0.089, 0.1, 0.05, 0.9], "850 to 900": [0.1, 0.011, 0.0, 0.02, 0.1]}}, "dielectric_response": {"method": "Perturbation theory in r²SCAN+rVV10 by our DFT code, on a shifted 2×2×2 mesh, with the ions' part from the harmonic modes at Γ. One soft mode can dominate that part in a cell, so these are medians over every cell.", "known_error": "These weren't themselves checked against measurements. In 356 oxide cells both constants were a median 2% above those of a method in VASP, whose static constant erred by about 25% against measured oxides. That one was 1.6 to 1.8 times too high for five of nine films with much La or Zr, and only 0.4 to 0.6 of the four highest measured constants, those of Nb₂O₅, SrTa₂O₆, LaLuO₃ and a bismuth borate.", "electronic_dielectric_constant": 6.4, "static_dielectric_constant": 30.8, "mean_born_charges_e": {"Hf": 4.87, "La": 4.43, "N": -3.45, "O": -2.82, "Zr": 5.06}}, "run_times": ["r²SCAN+rVV10 relaxation, perturbation theory with a field and Allen–Feldman sums in our DFT code, 6 runs (98 to 103 atoms): 681 to 908 s each on 16 vCPUs (AMD EPYC)."]}